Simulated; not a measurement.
{"series": "H replaced by I (1/6 for each (1×1) cell), on H-ended (110) faces of the class: group IV", "what_changes": "the material, and with it the slab's cell and thickness", "about": "These values are gathered from the members' own records, and the series may have further members that aren't given here. A pair of members is compared in the methods that have both. The methods disagree on it if two put it in opposite orders, each by more than any stated margin, and it's otherwise too close to tell if one is within that margin. Signs are counted likewise. A percentage is null where the mean size is within the margin. Agreement between methods doesn't show that they're right.", "quantities": [{"quantity": "the mean energy of H(surface) + HI(g) → I(surface) + H₂(g), in eV", "methods_and_checks": ["r²SCAN+rVV10, on the lowest structures that a search on learned potentials and DFT's relaxations found. A mean or a change counts from the starting surface. RPBE, rev-vdW-DF2 and HSE06 are single points on the r²SCAN+rVV10 structures and lattice, and of those only rev-vdW-DF2 has dispersion. The cell keeps the untreated lattice, so a modified layer can be strained. Energies have no zero-point, thermal or spin–orbit terms, and none is a barrier. Against measurements, r²SCAN+rVV10 overbound atoms on metals by a mean 12% of their bonds (28% for halogens), where RPBE erred by 5%, and its shifts of levels were off by 38%. Both missed our marks. No binding energy was checked on a semiconductor."], "members": [{"member": "Ge(110), with one H on each top Ge atom, at 0.7 per nm²", "note": "The added atoms lie on the surface, and break none of its back bonds.", "r²SCAN+rVV10": -1.01, "RPBE": -0.66, "rev-vdW-DF2": -1.01, "HSE06": -0.74}, {"member": "Si(110), with one H on each top Si atom, at 0.8 per nm²", "note": "The added atoms lie on the surface, and break none of its back bonds.", "r²SCAN+rVV10": -0.89, "RPBE": -0.51, "rev-vdW-DF2": -0.88, "HSE06": -0.63}], "agreement": {"margin": 0.03, "all methods": {"on_each_member's_sign": {"agree": 2, "disagree": 0}, "on_each_pair's_order": {"agree": 1, "disagree": 0}}, "RPBE against r²SCAN+rVV10": {"on_each_member's_sign": {"agree": 2, "disagree": 0}, "on_each_pair's_order": {"agree": 1, "disagree": 0}, "mean_difference": 0.365, "mean_absolute_difference_as_percent_of_the_mean_size": 38.4, "mean_absolute_difference_in_changes_between_members_as_percent_of_their_mean_size": 25.0}, "rev-vdW-DF2 against r²SCAN+rVV10": {"on_each_member's_sign": {"agree": 2, "disagree": 0}, "on_each_pair's_order": {"agree": 1, "disagree": 0}, "mean_difference": 0.005, "mean_absolute_difference_as_percent_of_the_mean_size": 0.5, "mean_absolute_difference_in_changes_between_members_as_percent_of_their_mean_size": 8.3}, "HSE06 against r²SCAN+rVV10": {"on_each_member's_sign": {"agree": 2, "disagree": 0}, "on_each_pair's_order": {"agree": 1, "disagree": 0}, "mean_difference": 0.265, "mean_absolute_difference_as_percent_of_the_mean_size": 27.9, "mean_absolute_difference_in_changes_between_members_as_percent_of_their_mean_size": 8.3}}}, {"quantity": "the rise of the vacuum level over the slab's inside, in eV", "methods_and_checks": ["r²SCAN+rVV10, on the lowest structures that a search on learned potentials and DFT's relaxations found. A mean or a change counts from the starting surface. RPBE, rev-vdW-DF2 and HSE06 are single points on the r²SCAN+rVV10 structures and lattice, and of those only rev-vdW-DF2 has dispersion. The cell keeps the untreated lattice, so a modified layer can be strained. Energies have no zero-point, thermal or spin–orbit terms, and none is a barrier. Against measurements, r²SCAN+rVV10 overbound atoms on metals by a mean 12% of their bonds (28% for halogens), where RPBE erred by 5%, and its shifts of levels were off by 38%. Both missed our marks. No binding energy was checked on a semiconductor."], "members": [{"member": "Ge(110), with one H on each top Ge atom, at 0.7 per nm²", "r²SCAN+rVV10": 0.23, "RPBE": 0.22, "rev-vdW-DF2": 0.22, "HSE06": 0.25}, {"member": "Si(110), with one H on each top Si atom, at 0.8 per nm²", "r²SCAN+rVV10": 0.17, "RPBE": 0.15, "rev-vdW-DF2": 0.16, "HSE06": 0.18}], "agreement": {"margin": 0.03, "all methods": {"on_each_member's_sign": {"agree": 2, "disagree": 0}, "on_each_pair's_order": {"agree": 1, "disagree": 0}}, "RPBE against r²SCAN+rVV10": {"on_each_member's_sign": {"agree": 2, "disagree": 0}, "on_each_pair's_order": {"agree": 1, "disagree": 0}, "mean_difference": -0.015, "mean_absolute_difference_as_percent_of_the_mean_size": 7.5, "mean_absolute_difference_in_changes_between_members_as_percent_of_their_mean_size": 16.7}, "rev-vdW-DF2 against r²SCAN+rVV10": {"on_each_member's_sign": {"agree": 2, "disagree": 0}, "on_each_pair's_order": {"agree": 1, "disagree": 0}, "mean_difference": -0.01, "mean_absolute_difference_as_percent_of_the_mean_size": 5.0, "mean_absolute_difference_in_changes_between_members_as_percent_of_their_mean_size": 0.0}, "HSE06 against r²SCAN+rVV10": {"on_each_member's_sign": {"agree": 2, "disagree": 0}, "on_each_pair's_order": {"agree": 1, "disagree": 0}, "mean_difference": 0.015, "mean_absolute_difference_as_percent_of_the_mean_size": 7.5, "mean_absolute_difference_in_changes_between_members_as_percent_of_their_mean_size": 16.7}}}]}